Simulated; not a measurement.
{"formula": "C16H14IN3O2", "space_group": "P1", "property": "electric field gradients and quadrupole couplings", "method": {"name": "r²SCAN+rVV10", "program": "dft", "known_error": "In our tests on 74 crystals, 83 quadrupole couplings of various elements lay typically 10% from the measured ones, and within 25% four times in five, though small ones can be far off."}, "notes": ["The gradients are for atoms at rest. Vzz is the tensor's principal value of largest size. A coupling is the size of eQVzz/h, for the isotope's tabulated quadrupole moment Q (Stone, IAEA, INDC(NDS)-0833, 2021). A site's number counts its element's sites in the structure's order.", "Spin–orbit coupling is left out, which can move the gradients at and beside I. In our tests it moved some heavy elements' by next to nothing, and Bi's in Bi₂Se₃ by over half.", "Our tests had no ²H, and no ¹⁴N in a molecule. Where water or a CH₃, NH₃ or NH₄ group turns, a measured coupling is an average, and can be far smaller.", "The remaining notes are on the crystal's structure and ground state.", "In a crystal of molecules, the gap in r²SCAN+rVV10 was typically 35 to 45% narrower than by G₀W₀ in our tests."], "caution": "Some of these results are doubtful; see the notes after them.", "values": {"sites": {"C1": {"Vzz_1e21_V_per_m2": -3.05, "asymmetry": 0.21}, "C2": {"Vzz_1e21_V_per_m2": 3.0, "asymmetry": 0.15}, "C3": {"Vzz_1e21_V_per_m2": -2.43, "asymmetry": 0.98}, "C4": {"Vzz_1e21_V_per_m2": 2.48, "asymmetry": 0.09}, "C5": {"Vzz_1e21_V_per_m2": 2.73, "asymmetry": 0.33}, "C6": {"Vzz_1e21_V_per_m2": -2.63, "asymmetry": 0.14}, "C7": {"Vzz_1e21_V_per_m2": -1.33, "asymmetry": 0.33}, "C8": {"Vzz_1e21_V_per_m2": 2.51, "asymmetry": 0.16}, "C9": {"Vzz_1e21_V_per_m2": 1.68, "asymmetry": 0.62}, "C10": {"Vzz_1e21_V_per_m2": -2.9, "asymmetry": 0.8}, "C11": {"Vzz_1e21_V_per_m2": -3.21, "asymmetry": 0.21}, "C12": {"Vzz_1e21_V_per_m2": 2.52, "asymmetry": 0.12}, "C13": {"Vzz_1e21_V_per_m2": 4.84, "asymmetry": 0.12}, "C14": {"Vzz_1e21_V_per_m2": 1.91, "asymmetry": 0.16}, "C15": {"Vzz_1e21_V_per_m2": 4.65, "asymmetry": 0.13}, "C16": {"Vzz_1e21_V_per_m2": 2.01, "asymmetry": 0.34}, "H1": {"Vzz_1e21_V_per_m2": 2.7, "asymmetry": 0.09, "isotope": "2H", "quadrupole_coupling_size_MHz": 0.187, "highest_NQR_line_MHz": 0.145}, "H2": {"Vzz_1e21_V_per_m2": 2.9, "asymmetry": 0.07, "isotope": "2H", "quadrupole_coupling_size_MHz": 0.2, "highest_NQR_line_MHz": 0.154}, "H3": {"Vzz_1e21_V_per_m2": 2.9, "asymmetry": 0.07, "isotope": "2H", "quadrupole_coupling_size_MHz": 0.2, "highest_NQR_line_MHz": 0.154}, "H4": {"Vzz_1e21_V_per_m2": 2.91, "asymmetry": 0.06, "isotope": "2H", "quadrupole_coupling_size_MHz": 0.201, "highest_NQR_line_MHz": 0.154}, "H5": {"Vzz_1e21_V_per_m2": 3.04, "asymmetry": 0.08, "isotope": "2H", "quadrupole_coupling_size_MHz": 0.21, "highest_NQR_line_MHz": 0.162}, "H6": {"Vzz_1e21_V_per_m2": 2.72, "asymmetry": 0.09, "isotope": "2H", "quadrupole_coupling_size_MHz": 0.188, "highest_NQR_line_MHz": 0.145}, "H7": {"Vzz_1e21_V_per_m2": 2.76, "asymmetry": 0.09, "isotope": "2H", "quadrupole_coupling_size_MHz": 0.191, "highest_NQR_line_MHz": 0.148}, "H8": {"Vzz_1e21_V_per_m2": 2.89, "asymmetry": 0.08, "isotope": "2H", "quadrupole_coupling_size_MHz": 0.2, "highest_NQR_line_MHz": 0.154}, "H9": {"Vzz_1e21_V_per_m2": 2.67, "asymmetry": 0.09, "isotope": "2H", "quadrupole_coupling_size_MHz": 0.185, "highest_NQR_line_MHz": 0.143}, "H10": {"Vzz_1e21_V_per_m2": 2.91, "asymmetry": 0.09, "isotope": "2H", "quadrupole_coupling_size_MHz": 0.201, "highest_NQR_line_MHz": 0.155}, "H11": {"Vzz_1e21_V_per_m2": 2.7, "asymmetry": 0.1, "isotope": "2H", "quadrupole_coupling_size_MHz": 0.187, "highest_NQR_line_MHz": 0.145}, "H12": {"Vzz_1e21_V_per_m2": 2.9, "asymmetry": 0.1, "isotope": "2H", "quadrupole_coupling_size_MHz": 0.201, "highest_NQR_line_MHz": 0.155}, "H13": {"Vzz_1e21_V_per_m2": 2.73, "asymmetry": 0.09, "isotope": "2H", "quadrupole_coupling_size_MHz": 0.189, "highest_NQR_line_MHz": 0.146}, "H14": {"Vzz_1e21_V_per_m2": 2.87, "asymmetry": 0.06, "isotope": "2H", "quadrupole_coupling_size_MHz": 0.198, "highest_NQR_line_MHz": 0.152}, "O1": {"Vzz_1e21_V_per_m2": 17.4, "asymmetry": 0.63, "isotope": "17O", "quadrupole_coupling_size_MHz": 10.8, "highest_NQR_line_MHz": 3.03}, "O2": {"Vzz_1e21_V_per_m2": 17.4, "asymmetry": 0.63, "isotope": "17O", "quadrupole_coupling_size_MHz": 10.8, "highest_NQR_line_MHz": 3.04}, "N1": {"Vzz_1e21_V_per_m2": -8.4, "asymmetry": 0.96, "isotope": "14N", "quadrupole_coupling_size_MHz": 4.15, "highest_NQR_line_MHz": 4.11}, "N2": {"Vzz_1e21_V_per_m2": -5.49, "asymmetry": 0.45, "isotope": "14N", "quadrupole_coupling_size_MHz": 2.72, "highest_NQR_line_MHz": 2.34}, "N3": {"Vzz_1e21_V_per_m2": -9.23, "asymmetry": 0.18, "isotope": "14N", "quadrupole_coupling_size_MHz": 4.56, "highest_NQR_line_MHz": 3.63}, "I": {"Vzz_1e21_V_per_m2": 106, "asymmetry": 0.07, "Vzz_axis": "towards a neighbouring C", "isotope": "127I", "quadrupole_coupling_size_MHz": 1760, "highest_NQR_line_MHz": 527}}}, "structure": {"cell": {"a": 3.988, "b": 7.234, "c": 12.838, "alpha": 95.1, "beta": 87.85, "gamma": 91.78}, "sites": [["C", "1a", 0, 0, 0], ["C", "1a", -0.0087, 0.0491, 0.8167], ["C", "1a", 0.1702, 0.1725, 0.018], ["C", "1a", 0.1596, 0.2192, 0.8348], ["C", "1a", 0.2501, 0.28, 0.9357], ["C", "1a", 0.3646, 0.1573, 0.2011], ["C", "1a", 0.4045, 0.2969, 0.2805], ["C", "1a", 0.4291, 0.4437, 0.4596], ["C", "1a", 0.5071, 0.2935, 0.3878], ["C", "1a", 0.5176, 0.4458, 0.5629], ["C", "1a", 0.6762, 0.1435, 0.4229], ["C", "1a", 0.6844, 0.2987, 0.5976], ["C", "1a", 0.7294, 0.7377, 0.0695], ["C", "1a", 0.7634, 0.1475, 0.5273], ["C", "1a", 0.9174, 0.8478, 0.3828], ["C", "1a", 0.9139, 0.9389, 0.8981], ["H", "1a", 0.1648, 0.8929, 0.4109], ["H", "1a", 0.2226, 0.3043, 0.7714], ["H", "1a", 0.2919, 0.5557, 0.4325], ["H", "1a", 0.385, 0.411, 0.952], ["H", "1a", 0.4054, 0.0111, 0.1963], ["H", "1a", 0.4917, 0.7639, 0.0346], ["H", "1a", 0.6822, 0.6914, 0.1469], ["H", "1a", 0.7534, 0.3002, 0.6784], ["H", "1a", 0.774, 0.7821, 0.4446], ["H", "1a", 0.7807, 0.8074, 0.8823], ["H", "1a", 0.8664, 0.6309, 0.0213], ["H", "1a", 0.8966, 0.0337, 0.5543], ["H", "1a", 0.9464, 0.7494, 0.3142], ["H", "1a", 0.9144, 0.0004, 0.7386], ["O", "1a", 0.7432, 1.0009, 0.3504], ["O", "1a", 0.9281, 0.9053, 0.0843], ["N", "1a", 0.2202, 0.4279, 0.1482], ["N", "1a", 0.2502, 0.2432, 0.1206], ["N", "1a", 0.3118, 0.4591, 0.2439], ["I", "1a", 0.3746, 0.6712, 0.6682]], "relaxed_in": "r²SCAN+rVV10", "starting_structure": "a measured one from the Crystallography Open Database"}, "ground_state": {"method": "r²SCAN+rVV10", "program": "dft", "energy_above_hull_meV_per_atom": 306, "magnetic_order": "none"}, "notes_on_the_results": {"notes": ["By Löwdin's projections, I's p orbital along the axis of Vzz holds 1.11 electrons, and the two across it 1.95 each on average. These counts move charge from anions to cations, so they compare only between sites with like neighbours, and to about 0.03 electron. In our tests such counts followed large changes of a gradient, but not always those of about 10%.", "Where the asymmetry is near 1, Vzz's sign and axis say little.", "The remaining notes are on the crystal's structure and ground state.", "Its volume ends 6% smaller than in the measured structure from which it began. The calculation leaves out thermal and zero-point expansion."]}, "run_times": {"this_property": ["r²SCAN+rVV10 single point with electric field gradients (36 atoms, 112 k-points): 15 s on 16 vCPUs (AMD EPYC).", "r²SCAN+rVV10 single point (36 atoms, 112 k-points): 51 s on 16 vCPUs (Intel Xeon).", "Together these used 18 vCPU-minutes."]}}